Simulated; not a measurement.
{"formula": "In7Bi5", "space_group": "Cm", "property": "relaxed structure and formation energy", "method": {"name": "r²SCAN+rVV10", "program": "dft"}, "notes": ["The values with spin–orbit coupling rest on a further run, with no atom moved. All the others leave it out.", "The hull is built from a list of measured and predicted phases of these elements, in the same method. Most of those were relaxed by a learned potential and then loosely by DFT, which in a few left the potential's cell as it was.", "Without spin–orbit coupling, which lowers free atoms of Tl, Pb, Bi and Po, the cohesive energy is too high.", "The states at the Fermi level are averaged over about 0.1 eV.", "A label such as In1 counts that element's sites, in the structure's order.", "The formation energy is relative to fcc In and rhombohedral Bi.", "Our list of phases has no other structure of this formula, so none was compared."], "caution": "Some of these results are doubtful; see the notes after them.", "values": {"formation_energy_eV_per_atom": 0.045, "energy_above_hull_meV_per_atom": 78, "cohesive_energy_eV_per_atom": 2.56, "band_gap_eV": 0.0, "states_at_fermi_level_per_eV_per_atom": 0.44, "unenhanced_sommerfeld_coefficient_mJ_per_K2_per_mol_of_atoms": 1.03, "density_g_per_cm3": 8.6, "volume_Å3_per_atom": 29.74, "magnetic_order": "none", "formation_energy_with_spin_orbit_eV_per_atom": 0.05, "band_gap_with_spin_orbit_eV": 0.0, "states_at_fermi_level_with_spin_orbit_per_eV_per_atom": 0.43, "dimensions_of_bonding": 3, "is_polar": true, "nearest_neighbours_Å": {"In–In": 3.0, "In–Bi": 3.05, "Bi–Bi": 3.15}, "neighbours": {"In1 and In2": "4 In at 3.06 to 3.67 Å and 4 Bi at 3.14 to 3.21 Å", "In3": "6 In (3 at 3.00 to 3.12 and 3 at 3.56 to 3.71 Å) and 3 Bi (1 at 3.26 and 2 at 3.73 Å)", "In4": "6 In at 3.00 to 3.71 Å and 3 Bi (1 at 3.06, 1 at 3.07 and 1 at 3.61 Å)", "In5": "6 Bi at 3.14 to 3.66 Å and 2 In at 3.18 and 3.60 Å", "In6": "7 In at 3.01 to 3.71 Å and 2 Bi at 3.05 and 3.08 Å", "In7": "7 In (4 at 3.01 to 3.18 and 3 at 3.67 to 3.71 Å) and 2 Bi at 3.72 Å", "Bi1": "5 In (1 at 3.07, 3 at 3.14 and 1 at 3.16 Å) and 1 Bi at 3.46 Å", "Bi2": "5 Bi at 3.15 to 3.46 Å and 3 In (1 at 3.26, 1 at 3.61 and 1 at 3.66 Å)", "Bi3": "6 In (4 at 3.05 to 3.20 and 2 at 3.72 Å) and 1 Bi at 3.29 Å", "Bi4": "6 In (4 at 3.06 to 3.25 and 2 at 3.73 Å) and 2 Bi at 3.27 and 3.62 Å", "Bi5": "4 In at 3.08 to 3.44 Å and 3 Bi (2 at 3.15 and 1 at 3.62 Å)"}, "lowest_mixture_of_other_formulas": [{"formula": "InBi", "space_group": "F-43m", "share_of_atoms": 0.833, "formation_energy_eV_per_atom": -0.04, "structure_is_from": "the Materials Project"}, {"formula": "In", "share_of_atoms": 0.167}], "energy_above_that_mixture_meV_per_atom": 78}, "structure": {"cell": {"a": 14.204, "b": 6.025, "c": 9.313, "beta": 116.43}, "sites": [["In", "2a", 0, 0, 0], ["In", "2a", 0.0275, 0, 0.3788], ["In", "2a", 0.1304, 0, 0.8047], ["In", "2a", 0.2845, 0, 0.6649], ["In", "2a", 0.6569, 0, 0.2921], ["In", "2a", 0.7496, 0, 0.7199], ["In", "2a", 0.8941, 0, 0.5619], ["Bi", "2a", 0.2221, 0, 0.3037], ["Bi", "2a", 0.3696, 0, 0.0921], ["Bi", "2a", 0.5167, 0, 0.4819], ["Bi", "2a", 0.5171, 0, 0.9052], ["Bi", "2a", 0.8012, 0, 0.0779]], "relaxed_in": "r²SCAN+rVV10", "before_relaxation": {"source": "a calculated one from the Alexandria database", "space_group": "Cm", "cell": {"a": 15.043, "b": 5.756, "c": 9.545, "beta": 119.12}, "sites": [["In", "2a", 0, 0, 0], ["In", "2a", 0.0543, 0, 0.3942], ["In", "2a", 0.1481, 0, 0.8188], ["In", "2a", 0.3048, 0, 0.6652], ["In", "2a", 0.6477, 0, 0.3086], ["In", "2a", 0.7542, 0, 0.7454], ["In", "2a", 0.8941, 0, 0.5516], ["Bi", "2a", 0.2398, 0, 0.2831], ["Bi", "2a", 0.3968, 0, 0.0924], ["Bi", "2a", 0.5098, 0, 0.5086], ["Bi", "2a", 0.5486, 0, 0.8771], ["Bi", "2a", 0.8076, 0, 0.1311]]}}, "notes_on_the_results": {"notes": ["DFT reaches this structure both by itself and after a learned potential has taken the relaxation's first steps. No distortion of lower symmetry was looked for, except any that an order of spins or orbitals brings, so the crystal may be unstable against one.", "The crystal's relaxation moved far from the starting structure.", "The InBi in the mixture lies 13 meV per atom below a measured form, which is in space group P4/nmm (COD 9008957).", "No moments survive from a start with parallel spins."], "on_the_method": {"known_error": "On compounds with a large volume per atom in our tests, it missed measured formation enthalpies by 0.06 eV per atom and volumes by 1.7% on average. Its competing phases and elements may have used any of our builds. Put on one zero, their energies agreed within 0.13 meV per atom in nine of ten, but about one magnetic run in fifty ended in another state."}}, "run_times": {"relaxation_and_ground_state": ["The learned potential PET-MAD, first guess at the structure, which DFT may not use (12 atoms): 15 s on 4 vCPUs (AMD EPYC).", "r²SCAN+rVV10 single point, 2 runs (12 atoms, 30 k-points, spin-polarised): 33 to 34 s each on 4 vCPUs (AMD EPYC).", "r²SCAN+rVV10 single point, 3 runs (12 atoms): from 8 s (100 k-points, light settings) to 17 s (240 k-points) on 16 vCPUs (AMD EPYC), summing to 38 s.", "r²SCAN+rVV10 relaxation, 4 runs (12 atoms): from 24 s (45 k-points, 13 steps) to 50 s (240 k-points, 8 steps) on 16 vCPUs (AMD EPYC), summing to 2.4 min.", "r²SCAN+rVV10 single point with band energies (12 atoms, 135 k-points, bands at 206 k-points): 30 s on 16 vCPUs (AMD EPYC).", "r²SCAN+rVV10 single point with density of states (12 atoms, 60 k-points, 480-point k-mesh for the density of states): 19 s on 16 vCPUs (AMD EPYC).", "r²SCAN+rVV10+SOC single point with density of states (12 atoms, 60 k-points, 480-point k-mesh for the density of states): 75 s on 16 vCPUs (AMD EPYC).", "Together these used 87 vCPU-minutes."]}}